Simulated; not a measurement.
{"formula": "FeCoIr4", "space_group": "Cmc2_1", "property": "relaxed structure and formation energy", "method": {"name": "r²SCAN", "program": "dft", "known_error": "On magnetic metals in our tests, it missed measured formation enthalpies by 0.08 eV per atom and volumes by 2% on average. Its competing phases and elements may have used any of our builds. Put on one zero, their energies agreed within 0.13 meV per atom in nine of ten, but about one magnetic run in fifty ended in another state."}, "notes": ["A learned potential took the relaxation's first steps, and DFT finished it. No distortion of lower symmetry was looked for, except any that an order of spins or orbitals brings, so the crystal may be unstable against one.", "The values with spin–orbit coupling rest on a further run, with no atom moved and the spins started along c. All the others leave it out.", "The hull is built from a list of measured and predicted phases of these elements, in the same method. Most of those were relaxed by a learned potential and then loosely by DFT, which in a few left the potential's cell as it was.", "In our tests the cohesive energies of 22 transition metals missed by 0.4 eV per atom on average, and a compound carries its elements' errors in proportion.", "The states at the Fermi level are averaged over about 0.1 eV.", "A label such as Ir1 counts that element's sites, in the structure's order.", "The formation energy is relative to ferromagnetic bcc Fe, ferromagnetic fcc Co (lower in r²SCAN than its usual form) and fcc Ir.", "Our list of phases has no other structure of this formula, so none was compared.", "r²SCAN puts the magnetic metals Cr, Fe and Co too low in energy beside many of their compounds, so one that has been made can seem unstable, most of all where that element is among its competing phases. In our tests, the formation energies of CoSb, Co₂P, Zr₂Co, HfCo₂, FeGe, FeSi and Cr₃Si lay about 0.1 to 0.2 eV per atom above measured ones, but those of Pt's alloys with Cr or Fe (CrPt₃, FePt, FePt₃ and Fe₃Pt) lay about as far below.", "r²SCAN can give a metal moments that are too large, or that the real one lacks, and can choose the wrong order."], "structure": {"cell": {"a": 3.774, "b": 11.225, "c": 7.6}, "sites": [["Fe", "4a", 0, 0.1643, 0], ["Co", "4a", 0, 0.3363, 0.2475], ["Ir", "4a", 0, 0.0008, 0.7529], ["Ir", "4a", 0, 0.1711, 0.5033], ["Ir", "4a", 0, 0.33, 0.7553], ["Ir", "4a", 0, 0.4987, 0.5015]], "relaxed_in": "r²SCAN", "before_relaxation": {"source": "a calculated one from the Alexandria database", "space_group": "Cmc2_1", "cell": {"a": 3.777, "b": 11.203, "c": 7.637}, "sites": [["Fe", "4a", 0, 0.1666, 0], ["Co", "4a", 0, 0.334, 0.2474], ["Ir", "4a", 0, 0.0034, 0.7505], ["Ir", "4a", 0, 0.1718, 0.5009], ["Ir", "4a", 0, 0.329, 0.7535], ["Ir", "4a", 0, 0.4958, 0.5]]}}, "values": {"formation_energy_eV_per_atom": -0.01, "energy_above_hull_meV_per_atom": 76, "cohesive_energy_eV_per_atom": 6.32, "band_gap_eV": 0.0, "states_at_fermi_level_per_eV_per_atom": 0.85, "unenhanced_sommerfeld_coefficient_mJ_per_K2_per_mol_of_atoms": 1.99, "density_g_per_cm3": 18.23, "volume_Å3_per_atom": 13.41, "magnetic_order": "antiferromagnetic", "kind_of_order_is_decided_in_this_method": true, "net_moment_μB_per_formula_unit": 0.0, "formation_energy_with_spin_orbit_eV_per_atom": -0.017, "band_gap_with_spin_orbit_eV": 0.0, "states_at_fermi_level_with_spin_orbit_per_eV_per_atom": 0.9, "dimensions_of_bonding": 3, "is_polar": true, "nearest_neighbours_Å": {"Ir–Ir": 2.62, "Co–Ir": 2.63, "Fe–Ir": 2.63}, "neighbours": {"Fe": "9 Ir at 2.63 to 2.71 Å and 3 Co (2 at 2.69 and 1 at 2.70 Å) [cuboctahedron]", "Co": "9 Ir (3 at 2.63, 5 at 2.65 and 1 at 2.69 Å) and 3 Fe (2 at 2.69 and 1 at 2.70 Å) [cuboctahedron]", "Ir1": "2 Fe at 2.63 and 2.67 Å, 2 Co at 2.63 Å and 8 Ir (2 at 2.67, 5 at 2.69 and 1 at 2.71 Å) [cuboctahedron]", "Ir2": "7 Ir at 2.62 to 2.71 Å, 2 Fe at 2.64 Å and 3 Co (2 at 2.65 and 1 at 2.69 Å) [cuboctahedron]", "Ir3": "7 Ir at 2.62 to 2.70 Å, 3 Fe (1 at 2.63 and 2 at 2.71 Å) and 2 Co at 2.65 Å [cuboctahedron]", "Ir4": "2 Fe at 2.63 Å, 2 Co at 2.63 and 2.65 Å and 8 Ir at 2.67 to 2.70 Å [cuboctahedron]"}, "shortest_distances_of_other_pairs_Å": {"Fe–Fe": 3.77, "Co–Co": 3.77}, "lowest_mixture_of_other_formulas": [{"formula": "FeIr7", "space_group": "Fm-3m", "share_of_atoms": 0.762, "formation_energy_eV_per_atom": -0.071, "structure_is_from": "Alexandria"}, {"formula": "Fe3Co4", "space_group": "I4/mmm", "share_of_atoms": 0.167, "formation_energy_eV_per_atom": -0.189, "structure_is_from": "Alexandria"}, {"formula": "Co", "share_of_atoms": 0.071}], "energy_above_that_mixture_meV_per_atom": 76}, "run_times": {"relaxation_and_ground_state": ["The learned potential PET-OMat, first guess at the structure, which DFT may not use (12 atoms): 8 s on 4 vCPUs (AMD EPYC).", "r²SCAN single point, 4 runs (12 atoms): from 14 s (240 k-points, light settings) to 30 s (240 k-points, spin-polarised, light settings) on 4 vCPUs (AMD EPYC), summing to 1.7 min.", "r²SCAN single point, 16 runs (spin-polarised): from 11 s (12 atoms, 240 k-points, light settings) to 1.7 min (24 atoms, 150 k-points, light settings) on 16 vCPUs, summing to 12 min.", "r²SCAN relaxation, 6 runs (spin-polarised): from 52 s (24 atoms, 120 k-points, 5 steps) to 1.8 min (12 atoms, 640 k-points, 4 steps) on 16 vCPUs (Intel Xeon), summing to 7.1 min.", "r²SCAN single point with band energies (24 atoms, 320 k-points, bands at 162 k-points, spin-polarised): 2.3 min on 16 vCPUs (Intel Xeon).", "r²SCAN single point with density of states (24 atoms, 72 k-points, 576-point k-mesh for the density of states, spin-polarised): 79 s on 16 vCPUs (Intel Xeon).", "r²SCAN+SOC single point with density of states (24 atoms, 72 k-points, 576-point k-mesh for the density of states): 2.1 min on 16 vCPUs (AMD EPYC).", "Together these used 6.8 vCPU-hours."]}}